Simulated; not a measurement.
{"material": "amorphous SiO₂/largely crystalline HfO₂ with an oxide layer of 75% Gd and 25% Lu", "family": "dipole layers between amorphous silica and largely crystalline hafnia", "design": {"dopant": "Gd", "codopant": "Lu", "share": 25}, "added_cations_1e14_per_cm2": {"Gd": 5.44, "Lu": 1.81}, "method": "Learned potentials made this structure. NEP89 quenched the two films, and PET-MAD relaxed them, and then, with every mass set to 25 u, melted the middle of the stack at 5000 K, held it at 3200 K for 4.5 ps, cooled it to 1400 K in 9 ps and then to 100 K, and relaxed it. r²SCAN in VASP at 420 eV (PAW, Γ point, dipole correction) then relaxed it for up to 12 steps, towards 0.12 eV/Å. Atoms tagged 0 stayed where the potentials put them, and those tagged 2 moved as one body. A threshold shift is the vacuum step of a blank, which is the same stack with a layer of HfO₂, less this stack's. The learned potential is poor for open 4f shells, so it melted Y in place of Gd, and only the DFT relaxation tells the two apart. There Gd is trivalent, with its 4f electrons held in the core, so their levels are left out of the gap. Our DFT code has no PAW file of Eu, Gd or Yb with 4f in the core, so VASP calculated these cells. The undoped ones are our DFT code's.", "check_against_measurements": "This method missed its check: for six elements, differences between mean shifts were 0.32 V off, where 0.25 was allowed and predicting no change gives 0.44. That supports a large change's direction, and not its size. The other quantities are unchecked. Measured with Gd alone, in other stacks: about −0.35 V from a cap of unknown dose, though +0.11 V without the gate's silicon overlayer (Caraveo-Frescas et al., Applied Physics Letters, 2012). No measured shift was compared for Lu.", "limits": "There is no silicon channel, gate metal or fixed charge, and the layer was put at the interface by hand. The potentials have no explicit long-range electrostatics. PET-MAD's energies favour large dipoles more than r²SCAN's do, so it probably exaggerates differences between layers. The slab's free faces can set its gap. The melt's height is fixed by an assumed volume for each oxide, which the added thickness mostly repeats.", "note": "This is one small glass. Its step scatters from glass to glass by 0.6 to 1.2 V, depending on the layer, so only the mean of many is a prediction. A state's shares are of its weight inside VASP's PAW spheres, and another division would give other shares.", "zero_of_the_shifts": "The blank only adds HfO₂ to HfO₂, which should shift nothing, yet its vacuum step lies 0.26 ± 0.05 V from that of the stack with no layer, for an unknown cause. So the zero of these shifts is unsure by about that much, and those from the blank were mostly more negative than the measured ones.", "threshold_shift_of_all_cells_V": {"mean": -0.464, "standard_error": 0.085, "cells": 128, "mean_from_the_stack_with_no_layer": -0.2}, "r2SCAN": {"vacuum_step_hafnia_less_silica_eV": -1.693, "slab_gap_eV": 4.035, "highest_filled_state_shares": {"O": 0.91, "Si": 0.0, "Hf": 0.02, "Gd": 0.06, "Lu": 0.01}, "lowest_empty_state_shares": {"O": 0.15, "Si": 0.0, "Hf": 0.85, "Gd": 0.0, "Lu": 0.0}, "threshold_shift_V": 0.003, "largest_force_left_eV_per_angstrom": 0.098, "dopants": {"Gd": {"effective_coordination_number": 5.7, "oxygen_bond_angstrom": 2.308, "share_of_its_oxygens_on_Si": 0.34, "share_of_its_oxygens_on_Hf": 0.69}, "Lu": {"effective_coordination_number": 4.62, "oxygen_bond_angstrom": 2.18, "share_of_its_oxygens_on_Si": 0.5, "share_of_its_oxygens_on_Hf": 0.5}}, "Si_O_Si_bridges": 41, "oxygens_on_one_Si": 14, "O_O_bonds": 0}, "structure_from_the_learned_potentials": {"cell_angstrom": [10.5, 10.5, 29.0], "elements": "O O O O O O O O O Si O O Si Si O Si Si Si O O O O O O O Si O O O O O Si O O O O O O O O O O Si Si Si O Si O O O Si O O O Si Si O O Si Si Si O Si O Si Si O O Si O Si Si O Hf O O O O O O O Hf Hf O O O Hf Hf O Hf O O O Hf Hf O Hf O O O Hf O O O O O O Hf O O O O Hf O O Hf O Hf Hf O O O O Hf O Hf O O O O O Hf O Hf Hf O Hf Hf O Hf O Hf O O O Gd Gd Gd Gd O O Gd Lu O O O O O O O O O Lu Gd", "tags": "10010001001010111010110111011000110111100011001000000010111011111011000022212112122111212112221111111212121121222111112212211211122222122122212211111111111111111111", "positions_angstrom": [[2.673, 2.474, 10.36], [7.977, 2.748, 6.798], [0.426, 9.484, 7.381], [1.228, 1.199, 12.746], [2.584, 2.646, 5.671], [4.185, 0.449, 6.132], [9.515, 9.741, 5.194], [1.724, 5.732, 9.892], [2.039, 4.202, 7.697], [7.746, 1.691, 7.994], [8.108, 8.166, 11.611], [6.371, 1.012, 7.537], [2.475, 1.21, 9.43], [0.568, 9.525, 5.754], [4.738, 5.925, 13.451], [5.386, 5.331, 9.67], [1.741, 5.912, 11.506], [9.56, 9.828, 8.168], [6.351, 10.159, 10.179], [1.297, 8.131, 5.257], [8.623, 6.079, 10.064], [3.932, 0.457, 9.732], [8.597, 4.931, 5.557], [4.45, 0.815, 14.127], [7.484, 2.004, 9.588], [2.903, 6.791, 16.323], [0.085, 3.268, 6.169], [7.706, 5.727, 12.511], [6.17, 6.608, 10.415], [8.351, 9.051, 7.413], [9.152, 0.88, 7.998], [5.559, 10.349, 6.79], [10.149, 7.748, 17.757], [0.369, 5.809, 12.297], [2.138, 6.81, 7.433], [1.282, 0.289, 10.133], [9.507, 9.276, 9.666], [6.086, 1.66, 11.902], [1.428, 3.041, 15.051], [9.245, 4.48, 8.141], [2.243, 1.184, 7.823], [7.773, 6.522, 7.508], [7.627, 6.671, 11.198], [3.619, 8.471, 11.89], [9.147, 3.828, 6.633], [1.614, 5.299, 5.374], [4.264, 4.713, 12.541], [8.038, 7.598, 5.171], [1.598, 0.23, 5.421], [6.657, 4.666, 8.768], [1.607, 3.85, 6.179], [4.051, 5.562, 8.691], [10.165, 6.702, 6.537], [6.602, 9.758, 5.65], [7.045, 0.994, 10.801], [1.216, 6.734, 6.098], [10.47, 9.441, 12.053], [9.158, 5.189, 14.846], [4.942, 9.697, 9.557], [2.69, 1.112, 6.254], [7.709, 5.623, 14.136], [4.373, 6.038, 16.406], [9.069, 9.402, 11.206], [4.271, 8.509, 10.404], [1.207, 10.448, 11.733], [8.066, 5.465, 8.688], [4.892, 4.53, 11.024], [8.372, 0.343, 11.525], [8.619, 6.443, 6.135], [5.19, 9.317, 8.022], [2.451, 5.576, 8.445], [8.099, 9.102, 5.801], [5.566, 3.937, 22.011], [4.096, 7.437, 23.399], [2.801, 2.19, 23.774], [1.679, 5.691, 20.057], [5.243, 9.187, 23.824], [6.843, 5.573, 20.174], [7.065, 7.352, 18.022], [8.096, 3.938, 21.821], [6.981, 9.273, 20.116], [6.683, 5.687, 22.302], [1.432, 2.19, 22.299], [1.627, 2.226, 20.142], [9.478, 5.564, 19.578], [8.668, 2.21, 14.705], [1.433, 9.189, 22.296], [0.248, 9.681, 17.496], [10.494, 2.187, 23.825], [2.907, 0.491, 19.727], [6.862, 2.285, 20.049], [2.802, 9.192, 23.771], [2.8, 5.693, 23.772], [4.096, 0.437, 23.401], [0.393, 2.268, 18.325], [9.907, 0.998, 17.031], [8.208, 4.045, 19.659], [4.616, 3.94, 18.073], [2.62, 4.76, 12.34], [1.82, 5.672, 15.787], [8.151, 3.534, 16.139], [2.846, 7.439, 21.814], [1.596, 0.51, 18.233], [5.241, 5.686, 23.824], [4.16, 2.124, 19.793], [8.05, 5.69, 23.778], [9.825, 3.781, 17.369], [3.146, 3.878, 19.69], [0.316, 3.94, 22.012], [5.412, 9.026, 16.129], [0.317, 7.439, 22.011], [10.494, 9.189, 23.824], [9.347, 7.438, 23.404], [4.209, 5.581, 19.927], [6.927, 0.419, 18.074], [5.167, 7.477, 14.67], [2.083, 9.111, 20.132], [8.079, 0.556, 19.713], [4.095, 3.936, 23.402], [8.096, 0.439, 21.82], [2.298, 7.169, 17.784], [8.052, 2.19, 23.779], [8.098, 7.438, 21.82], [5.392, 1.911, 18.068], [6.509, 2.368, 16.376], [6.684, 2.189, 22.304], [4.401, 10.424, 18.47], [3.142, 7.987, 15.299], [2.713, 9.84, 12.082], [2.846, 0.439, 21.815], [5.568, 0.439, 22.012], [9.349, 0.437, 23.403], [0.317, 0.439, 22.008], [1.431, 5.69, 22.298], [2.985, 7.279, 19.747], [5.243, 2.188, 23.829], [6.684, 9.188, 22.301], [5.969, 9.074, 18.07], [5.57, 7.438, 22.011], [9.346, 3.938, 23.406], [8.052, 9.191, 23.777], [5.703, 5.785, 18.492], [2.844, 3.939, 21.817], [10.493, 5.689, 23.826], [4.702, 7.709, 18.839], [0.462, 5.716, 18.012], [0.176, 1.292, 14.762], [3.696, 1.611, 12.17], [8.631, 7.641, 19.537], [4.449, 3.34, 13.39], [1.201, 10.034, 15.719], [3.523, 10.299, 15.735], [0.656, 4.862, 14.152], [1.912, 3.769, 18.015], [3.862, 1.784, 16.729], [7.256, 4.427, 17.901], [9.553, 9.803, 19.234], [9.394, 2.268, 19.622], [2.56, 7.272, 11.876], [6.872, 4.319, 14.659], [7.09, 6.973, 14.742], [4.729, 8.546, 13.045], [3.2, 3.712, 16.237], [6.248, 2.113, 14.139]]}, "structure_after_r2SCAN": {"cell_angstrom": [10.5, 10.5, 29.0], "elements": "O O O O O O O O O Si O O Si Si O Si Si Si O O O O O O O Si O O O O O Si O O O O O O O O O O Si Si Si O Si O O O Si O O O Si Si O O Si Si Si O Si O Si Si O O Si O Si Si O Hf O O O O O O O Hf Hf O O O Hf Hf O Hf O O O Hf Hf O Hf O O O Hf O O O O O O Hf O O O O Hf O O Hf O Hf Hf O O O O Hf O Hf O O O O O Hf O Hf Hf O Hf Hf O Hf O Hf O O O Gd Gd Gd Gd O O Gd Lu O O O O O O O O O Lu Gd", "tags": "10010001001010111010110111011000110111100011001000000010111011111011000022212112122111212112221111111212121121222111112212211211122222122122212211111111111111111111", "positions_angstrom": [[2.555, 2.563, 10.256], [7.977, 2.748, 6.798], [0.426, 9.484, 7.381], [1.252, 1.291, 12.559], [2.584, 2.646, 5.671], [4.185, 0.449, 6.132], [9.515, 9.741, 5.194], [1.69, 5.743, 9.858], [2.039, 4.202, 7.697], [7.746, 1.691, 7.994], [8.063, 8.222, 11.592], [6.371, 1.012, 7.537], [2.443, 1.248, 9.401], [0.568, 9.525, 5.754], [4.734, 6.06, 13.319], [5.379, 5.337, 9.655], [1.71, 5.964, 11.451], [9.56, 9.828, 8.168], [6.307, 10.202, 10.187], [1.297, 8.131, 5.257], [8.625, 6.163, 10.014], [3.935, 0.559, 9.73], [8.597, 4.931, 5.557], [4.393, 0.833, 13.927], [7.487, 2.038, 9.571], [2.921, 6.914, 15.961], [0.085, 3.268, 6.169], [7.696, 5.737, 12.377], [6.134, 6.644, 10.364], [8.351, 9.051, 7.413], [9.152, 0.88, 7.998], [5.559, 10.349, 6.79], [10.113, 7.856, 17.386], [0.321, 5.882, 12.211], [2.138, 6.81, 7.433], [1.292, 0.253, 10.059], [9.485, 9.308, 9.676], [6.036, 1.792, 11.812], [1.399, 3.048, 14.856], [9.245, 4.48, 8.141], [2.243, 1.184, 7.823], [7.773, 6.522, 7.508], [7.599, 6.741, 11.121], [3.595, 8.513, 11.777], [9.147, 3.828, 6.633], [1.614, 5.299, 5.374], [4.224, 4.808, 12.515], [8.038, 7.598, 5.171], [1.598, 0.23, 5.421], [6.657, 4.666, 8.768], [1.607, 3.85, 6.179], [4.051, 5.562, 8.691], [10.165, 6.702, 6.537], [6.602, 9.758, 5.65], [7.004, 1.051, 10.778], [1.216, 6.734, 6.098], [10.427, 9.531, 12.056], [9.155, 5.326, 14.694], [4.905, 9.762, 9.532], [2.69, 1.112, 6.254], [7.702, 5.748, 13.991], [4.414, 6.229, 16.146], [9.026, 9.46, 11.205], [4.158, 8.548, 10.261], [1.204, 10.462, 11.656], [8.066, 5.465, 8.688], [4.86, 4.537, 11.016], [8.314, 0.394, 11.532], [8.619, 6.443, 6.135], [5.19, 9.317, 8.022], [2.451, 5.576, 8.445], [8.099, 9.102, 5.801], [5.546, 4.074, 21.588], [4.077, 7.575, 22.975], [2.781, 2.328, 23.35], [1.681, 5.823, 19.651], [5.223, 9.325, 23.401], [6.844, 5.722, 19.783], [7.031, 7.488, 17.621], [8.076, 4.076, 21.398], [6.967, 9.412, 19.735], [6.663, 5.825, 21.879], [1.412, 2.328, 21.875], [1.6, 2.324, 19.733], [9.497, 5.649, 19.217], [8.637, 2.363, 14.418], [1.414, 9.327, 21.873], [0.264, 9.754, 17.196], [10.474, 2.325, 23.402], [2.896, 0.628, 19.327], [6.845, 2.406, 19.637], [2.782, 9.33, 23.348], [2.78, 5.831, 23.349], [4.076, 0.575, 22.978], [0.422, 2.374, 17.939], [9.884, 1.056, 16.758], [8.209, 4.177, 19.286], [4.661, 4.063, 17.727], [2.573, 4.809, 12.312], [1.894, 5.739, 15.431], [8.18, 3.672, 15.874], [2.826, 7.577, 21.391], [1.684, 0.647, 17.755], [5.221, 5.824, 23.4], [4.129, 2.256, 19.44], [8.031, 5.828, 23.354], [9.867, 3.873, 17.03], [3.164, 4.019, 19.286], [0.296, 4.077, 21.589], [5.41, 9.192, 15.833], [0.297, 7.577, 21.588], [10.475, 9.326, 23.401], [9.327, 7.576, 22.981], [4.186, 5.733, 19.512], [6.949, 0.51, 17.728], [5.227, 7.662, 14.447], [2.04, 9.255, 19.7], [8.129, 0.684, 19.313], [4.075, 4.074, 22.979], [8.077, 0.576, 21.396], [2.276, 7.354, 17.391], [8.033, 2.328, 23.355], [8.078, 7.575, 21.396], [5.435, 2.028, 17.8], [6.625, 2.479, 16.219], [6.664, 2.327, 21.88], [4.407, 10.568, 18.113], [3.161, 8.103, 14.933], [2.672, 9.842, 12.053], [2.826, 0.577, 21.392], [5.548, 0.577, 21.588], [9.329, 0.575, 22.979], [0.298, 0.576, 21.584], [1.412, 5.828, 21.875], [2.97, 7.417, 19.345], [5.223, 2.325, 23.405], [6.664, 9.326, 21.878], [5.971, 9.206, 17.761], [5.55, 7.575, 21.587], [9.326, 4.076, 22.982], [8.032, 9.329, 23.353], [5.689, 5.925, 18.098], [2.824, 4.077, 21.394], [10.474, 5.827, 23.403], [4.688, 7.869, 18.501], [0.463, 5.824, 17.619], [0.077, 1.307, 14.474], [3.635, 1.763, 12.065], [8.607, 7.73, 19.152], [4.354, 3.478, 13.466], [1.1, 10.021, 15.4], [3.438, 10.404, 15.579], [0.606, 4.856, 13.976], [1.956, 3.861, 17.637], [3.98, 1.951, 16.375], [7.297, 4.633, 17.548], [9.584, 9.903, 18.926], [9.382, 2.396, 19.212], [2.559, 7.294, 11.808], [6.839, 4.467, 14.515], [7.138, 7.148, 14.524], [4.833, 8.636, 12.788], [3.248, 3.778, 15.839], [6.193, 2.158, 14.054]]}, "run_times": ["melt and quench of 2 cells with the learned potential PET-MAD, 64 runs (164 atoms): 1,991 to 5,593 s each on 4 vCPUs (AMD EPYC, Intel Xeon).", "r²SCAN relaxation in VASP, 128 runs (164 atoms): 2,190 to 6,919 s each on 16 vCPUs (AMD EPYC, Intel Xeon).", "a step, with no result as it stopped with an error, 8 runs: 3,705 to 4,633 s each on 16 vCPUs (AMD EPYC, Intel Xeon)."]}